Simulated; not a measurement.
{"fragment": "IrH(PF3)3", "formula": "IrP3HF9", "covered_by": "CO*, 9 in the cell, or 5.6 a nm²", "face": "Ir(111)", "about": "Part of a network of reactions for the thermal atomic layer deposition of Ir on itself. The slab was cut from the crystal at rev-vdW-DF2's lattice (a = 3.859 Å), and is 11.1 Å thick, with its lowest 67% of atoms held. In rev-vdW-DF2's tests of this slab with Cl, CO and an adatom, a finer k-mesh than the energies' moved an energy of adsorption by up to 0.02 eV (1.0%), a wider cell (where the site was the same) by 0.05 eV (2.3%), and more held layers by 0.06 eV (2.9%), where the percentages are of those energies' mean size.", "method": "Plane-wave PAW DFT in our DFT code. rev-vdW-DF2 made the structures and vibrations, from starts that learned potentials proposed, and r²SCAN+rVV10, optB88-vdW and RPBE are single points on those structures. optB88-vdW is close kin to rev-vdW-DF2, so their agreement shows little. RPBE has no dispersion, so it binds large fragments too weakly, to the slab and to each other. A star marks what is adsorbed. Energies are electronic, with no zero-point energy unless they say so. PET-MAD ran with D3 dispersion. The slab is Ir150, with its lowest 100 atoms held, in a cell of 1.61 nm² by 30 Å, with a dipole correction. Its k-mesh is 2×2 shifted for structures and 3×3 shifted for energies, which are extrapolated from a Gaussian smearing of 0.2 eV. Each energy had a search for lower electronic states. rev-vdW-DF2's also tested for a magnet, and the other methods have spin only where it found one. In a bond or a structure the slab's atoms are marked (s) and the layer's (l), and z is from the slab's highest atom under the layer alone. Atoms count as bonded within 1.22 times the sum of their covalent radii plus 0.1 Å, and hollows of different stacking aren't told apart. Wavenumbers are with the slab held still, so by the reduced mass the stretch of a bond to one of its atoms is too low, by up to about half where that atom is much the lighter. The layer is held still too, so the stretch of a heavy atom's bond to one of its light atoms can be several times too low. The layer's copies are spectators, and whatever the equation names is added to them. Every structure has that same count, which stay whole on the slab but are arranged anew, and its energy is taken against the layer alone, as its own search arranged it, which needn't be the lowest way. What is added can squeeze the spectators into the rest of a small cell, which can cost more than on a wide face at this coverage. Only a metal atom that is added, bare or in a complex, may bond to spectators, and not if one of its ligands is their like. Any other bond to one counts as another species, and so as another step. Whether such a layer would form, or last at a process's temperature, isn't tested here.", "the_layer_alone_in_rev-vdW-DF2": {"copies_by_their_bonds": {"C to 1 Ir": 9}}, "known_errors": ["Against 9 binding energies of H, O and small molecules on Ru, Rh and Ir, derived from measurements, the mean absolute error was 0.33 eV (29% of the mean size) in rev-vdW-DF2, 0.49 (43%) in r²SCAN+rVV10, 0.33 (29%) in optB88-vdW and 0.29 (25%) in RPBE. In rev-vdW-DF2, all of them were too strong. RPBE's error is mostly that of NH₃ and two alkanes, which it binds too weakly or not at all. In rev-vdW-DF2, 7 differences between them of over 0.2 eV (0.61 on average) were 25% off, and 100% had the right sign. So rev-vdW-DF2 missed our pass mark (0.2 eV and 25%, with differences under 50% off and 85% right in sign). Trends between faces are barely tested. No measured case had a halogen, a precursor or a large ligand, or was on Mo or a compound.", "In all 26 whole reactions that were checked against tabulated enthalpies (of metal halides, carbonyls and RuO₄), all four methods put the way from the gaseous precursor to the film too far uphill, by a mean 1.6 to 1.9 eV a molecule (47% to 57% of the mean size). Their spread doesn't show this error, and how it's shared among the steps is unknown.", "That check is of clean faces. Among spectators only two values were checked, water's binding among O on Ru and CO's barrier to burning among O on Rh (with 0.44 of a layer, against the measured 0.5), and the mean absolute error was 0.18 eV (20% of the mean size) in rev-vdW-DF2, 0.33 (37%) in r²SCAN+rVV10, 0.18 (21%) in optB88-vdW and 0.27 (30%) in RPBE. These are too few for a pass.", "A lower arrangement may exist. A fragment that is no step's reactant has seldom had such a start.", "Of 161 random states and tops on covered faces, a search twice as long from another seed found one lower by over 0.1 eV for 29 (18%), by 1.12 eV at most, and only a higher one for 25. It found one for 1 of the 2 that had none.", "In 14 random cases with no spin in the narrower cells, VASP's r²SCAN+rVV10 gave the saddles' heights over their two ends within 0.008 eV of this program's on average (1.0% of their mean size), and 0.04 eV at worst."], "search": "The learned potential PET-MAD relaxed 73 starts, and then 32 changes to the lowest. Some were set aside, as it broke up (16 starts). Another learned potential relaxed the lowest again. DFT relaxed 4 of the proposed structures.", "reaction": "Ir(solid) + 9 HF(g) + 3 PH3(g) → IrH(PF3)3* + 8.5 H2(g)", "its_energy_eV": {"covered": {"rev-vdW-DF2": -7.64, "r²SCAN+rVV10": -9.14, "optB88-vdW": -8.17, "RPBE": -3.74, "range": "5.40 eV, 75% of their mean size (1.50 eV without RPBE)", "signs": "agree"}, "clean": {"rev-vdW-DF2": -8.22, "r²SCAN+rVV10": -9.6, "optB88-vdW": -8.71, "RPBE": -5.21}}, "rise_from_the_clean_face_eV": {"rev-vdW-DF2": 0.59, "r²SCAN+rVV10": 0.46, "optB88-vdW": 0.54, "RPBE": 1.47, "range": "1.01 eV, 132% of their mean size (0.13 eV without RPBE)", "signs": "agree"}, "in_rev-vdW-DF2": {"bonded": "Ir to 3 Ir; P to 1 Ir; H to 1 Ir", "bonded_on_the_clean_face": "Ir to 3 Ir; P to 1 Ir; H to 1 Ir", "bonds_to_the_slab_Å": {"Ir1–Ir(s)": [2.63, 2.63, 3.04], "P3–Ir(s)": [2.45], "H14–Ir(s)": [1.73]}, "own_bonds_Å": {"Ir1–P3": 2.35, "F2–P3": 1.64, "P3–F4": 1.59, "P3–F5": 1.59, "Ir1–P7": 2.22, "F6–P7": 1.56, "P7–F8": 1.57, "P7–F9": 1.57, "Ir1–P11": 2.22, "F10–P11": 1.56, "P11–F12": 1.57, "P11–F13": 1.57, "Ir1–H14": 1.95}, "bader_charge_e": 0.04, "bader_charges_e": {"Ir1": -0.09, "F2": -0.79, "P3": 2.33, "F4": -0.8, "F5": -0.8, "F6": -0.78, "P7": 2.52, "F8": -0.79, "F9": -0.8, "F10": -0.78, "P11": 2.52, "F12": -0.8, "F13": -0.79}, "work_function_eV": {"the_layer_alone": 6.1, "with_it": 6.03}, "wavenumbers_cm-1": "31 36 39 49 52 59 67 73 77 88 117 131 170 194 202 210 213 229 238 245 268 314 348 359 359 368 428 487 494 504 555 665 724 759 805 819 847 852 858 860 887 1425", "to_the_nearest_spectators_Å": ["F4–O(l) 2.79", "F5–O(l) 2.79", "F9–O(l) 2.81"], "structure_Å": "Ir1 0.00 0.00 1.95; F2 0.00 2.06 4.07; P3 0.00 2.30 2.45; F4 -1.27 3.25 2.62; F5 1.26 3.25 2.62; F6 -1.48 -0.46 4.86; P7 -1.71 -0.38 3.31; F8 -2.93 0.61 3.31; F9 -2.48 -1.73 3.12; F10 1.48 -0.45 4.86; P11 1.71 -0.37 3.31; F12 2.48 -1.72 3.13; F13 2.93 0.61 3.30; H14 0.00 -1.90 1.52; Ir(s) -1.44 0.01 -0.24; Ir(s) -0.01 2.32 0.00; Ir(s) 1.44 0.01 -0.25; Ir(s) 0.00 -2.29 -0.16; O(l) -3.70 4.57 2.96; O(l) 3.69 4.58 2.96; O(l) -5.20 -2.44 2.97"}, "run_times": ["a search for a fragment's layers with the learned potential PET-MAD (212 atoms): 5,103 s on 16 vCPUs (AMD EPYC).", "anneals by molecular dynamics, and relaxations with a learned potential, and not DFT (168 atoms): 141 s on one shared H100.", "relaxations with a learned potential, and not DFT, 2 runs (168 to 182 atoms): 1 to 2 s each on one shared H100.", "rev-vdW-DF2 relaxation of a slab in our DFT code, 8 runs (168 to 182 atoms): 200 to 2,241 s each on 16 vCPUs (AMD EPYC, Intel Xeon).", "a run of our DFT code that needed more memory, 3 runs (168 to 182 atoms): 417 to 694 s each on 16 vCPUs (AMD EPYC, Intel Xeon).", "rev-vdW-DF2 single point on a slab in our DFT code, with a search for lower electronic states, 3 runs (168 to 182 atoms): 722 to 2,064 s each on 32 vCPUs (AMD EPYC, Intel Xeon).", "a search for a fragment's poses with the learned potential PET-MAD (164 atoms): 2,055 s on 16 vCPUs (AMD EPYC).", "a search for a fragment's poses among spectators with the learned potential PET-MAD (182 atoms): 1,157 s on 16 vCPUs (AMD EPYC).", "r²SCAN+rVV10 single point on a slab in our DFT code, with a search for lower electronic states, 2 runs (168 to 182 atoms): 980 to 1,503 s each on 16 vCPUs (Intel Xeon).", "optB88-vdW single point on a slab in our DFT code, with a search for lower electronic states, 2 runs (168 to 182 atoms): 270 to 330 s each on 16 vCPUs (AMD EPYC, Intel Xeon).", "RPBE single point on a slab in our DFT code, with a search for lower electronic states, 2 runs (168 to 182 atoms): 236 to 245 s each on 16 vCPUs (AMD EPYC).", "rev-vdW-DF2 single point on a slab in our DFT code, with a search for lower electronic states (168 atoms): 275 s on 16 vCPUs (Intel Xeon).", "rev-vdW-DF2 force constants of an adsorbate by finite differences in our DFT code, 3 runs (182 atoms): 1,748 to 8,039 s each on 16 vCPUs (AMD EPYC, Intel Xeon)."]}